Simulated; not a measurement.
{"formula": "Ni5Zn2Sn", "space_group": "I4/mmm", "property": "band gap", "method": {"name": "HSE06, without phonons or spin–orbit coupling", "program": "dft", "known_error": "In our tests HSE06 closed several narrow gaps, of up to 0.3 eV, and an optical one of 0.75 eV. A zero can also be false where the real crystal has a lower symmetry."}, "structure": {"cell": {"a": 3.778, "c": 13.522}, "sites": [["Ni", "2a", 0, 0, 0], ["Ni", "8g", 0, 0.5, 0.1312], ["Zn", "4e", 0, 0, 0.2475], ["Sn", "2b", 0, 0, 0.5]], "relaxed_in": "r²SCAN", "starting_structure": "a calculated one from the Alexandria database"}, "values": {"band_gap_eV": 0.0, "band_gap_with_spin_orbit_eV": null}, "ground_state": {"method": "r²SCAN", "program": "dft", "energy_above_hull_meV_per_atom": 22, "band_gap_eV": 0.0, "band_gap_with_spin_orbit_eV": 0.0, "magnetic_order": "none"}, "notes_on_the_results": {"notes": ["HSE06 with spin–orbit coupling wasn't run, since so plain a metal would have no gap with it either."]}, "run_times": {"this_property": ["HSE06 single point with band energies (8 atoms, 147 k-points, bands at 7 k-points): 17 s on 16 vCPUs (AMD EPYC)."]}}